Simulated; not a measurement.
{"formula": "Sr2Zn3As2O2", "space_group": "I4/mmm", "property": "band gap under pressure", "method": {"name": "r²SCAN, from cells of slightly less and more volume with the shape and atoms relaxed, at 0 K", "program": "dft", "known_error": "In our tests of r²SCAN on nine mostly stiff crystals without moments, the gap's dE/d ln V was on average 1.0 eV from the measured one and its dE/dP 7 meV per GPa, though a soft crystal's error per GPa can be many times that."}, "notes": ["The remaining notes are on the crystal's structure and ground state.", "The gap of an oxide of Zn, Cd, In or tetravalent Sn in r²SCAN is often half the real one."], "caution": "Some of these results are doubtful; see the notes after them.", "values": {"gap_slope_with_pressure_meV_per_GPa": -8.7, "gap_slope_with_log_volume_eV": 0.62, "least_direct_gap_slope_with_log_volume_eV": 0.32, "hydrostatic_bulk_modulus_GPa": 70.9}, "structure": {"cell": {"a": 4.081, "c": 18.977}, "sites": [["Sr", "4e", 0, 0, 0.4153], ["Zn", "2a", 0, 0, 0], ["Zn", "4d", 0, 0.5, 0.25], ["As", "4e", 0, 0, 0.1693], ["O", "4c", 0, 0.5, 0]], "relaxed_in": "r²SCAN", "starting_structure": "a calculated one from the Materials Project"}, "ground_state": {"method": "r²SCAN", "program": "dft", "energy_above_hull_meV_per_atom": 0, "band_gap_eV": 1.07, "magnetic_order": "none"}, "notes_on_the_results": {"notes": ["With 2% less and more volume (steps of 0.02 in ln V), and the shape and atoms relaxed, the pressure changes by +1.48 and −1.35 GPa, which is a bulk modulus of 70.9 GPa. Each 1% of volume changes a by 0.21% and c by 0.57%.", "The r²SCAN gap changes by −15 meV when squeezed and by +10 meV when stretched, so dE/d ln V is 0.62 eV and dE/dP is −8.7 meV per GPa.", "The least direct gap changes by −8 meV when squeezed and by +4 meV when stretched, so its dE/d ln V is 0.32 eV and its dE/dP is −4.5 meV per GPa. The two sides differ, so that slope is rough.", "A slope of under 1 eV in the volume is within the method's error, so even its sign is unsure."]}, "run_times": {"this_property": ["r²SCAN relaxation in a fixed cell, 5 runs (9 atoms, 243 k-points): from 8 s (1 step) to 27 s (3 steps) on 4 vCPUs (AMD EPYC), summing to 78 s.", "r²SCAN single point with band energies, 3 runs (9 atoms, 64 k-points): from 8 s (bands at 27 k-points) to 10 s (bands at 40 k-points) on 4 vCPUs (AMD EPYC), summing to 28 s.", "Together these used 7.1 vCPU-minutes."]}}